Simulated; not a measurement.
{"formula": "Pt2Sc2O7", "space_group": "Fd-3m", "property": "effective masses", "method": {"name": "r²SCAN without spin–orbit coupling or phonons, as the bare bands' conductivity masses, averaged over each edge's carriers at 300 K", "program": "The DFT code and BoltzTraP2 26.3.1", "known_error": "We have no test on the edges of a gap that may lie between d levels, whose masses depend strongly on the functional."}, "notes": ["The distance to the next band is the least at one k-point, among the states within 0.1 eV of the edge.", "Spin–orbit coupling on its heavy atoms can change the masses markedly.", "The remaining notes are on the crystal's structure and ground state.", "In our tests on compounds of Rh, Ir, Pd, Pt or Au with oxygen or a halogen, the gap in r²SCAN was typically 30 to 50% narrower than HSE06's, which may itself be too wide."], "values": {"electron_mass_mₑ": 1.1, "electron_density_of_states_mass_mₑ": 1.8, "effective_density_of_conduction_states_at_300_K_per_cm3": 6e+19, "conduction_bottom_at": "Γ", "distance_to_the_next_conduction_band_eV": 0.0, "hole_mass_mₑ": 1.9, "hole_density_of_states_mass_mₑ": 5.8, "effective_density_of_valence_states_at_300_K_per_cm3": 3.5e+20, "valence_top_at": "X", "distance_to_the_next_valence_band_eV": 0.0}, "structure": {"origin_choice": 2, "cell": {"a": 9.86}, "sites": [["Pt", "16c", 0, 0, 0], ["Sc", "16d", 0.5, 0.5, 0.5], ["O", "8b", 0.375, 0.375, 0.375], ["O", "48f", 0.3486, 0.125, 0.125]], "relaxed_in": "r²SCAN", "starting_structure": "a calculated one from the Materials Project"}, "ground_state": {"method": "r²SCAN", "program": "dft", "energy_above_hull_meV_per_atom": 0, "magnetic_order": "none"}, "notes_on_the_results": {"notes": ["Two bands meet at the conduction bottom.", "Two bands meet at the valence top."]}, "run_times": {"this_property": ["r²SCAN single point with band energies (22 atoms, 4×4×4 k-mesh, bands at 16 k-points): 10 s on 4 vCPUs (AMD EPYC).", "r²SCAN single point with band energies, 4 runs (22 atoms, 4×4×4 k-mesh): from 9 s (bands at 96 k-points) to 26 s (bands at 320 k-points) on 16 vCPUs (AMD EPYC), summing to 69 s.", "BoltzTraP2, band interpolation and Boltzmann transport (22 atoms, 6 bands, 159 irreducible k-points): 6 s on 4 vCPUs (AMD EPYC).", "Together these used 19 vCPU-minutes."]}}